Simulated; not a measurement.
{"formula": "La2Zn3AlGe4", "space_group": "P-4m2", "property": "orbital make-up of the electronic states", "method": {"name": "r²SCAN, with Löwdin's projections of the states", "program": "our DFT code", "known_error": "In our tests on 61 crystals, our DFT code and VASP agreed within 0.05 eV on a centre and 1 point on a share nine times in ten, but another choice of orbitals often changes a share by 10 to 60% of itself, and typically moves a centre by 0.1 eV, or by 0.3 for an early metal's d and 0.7 for a metal's p."}, "notes": ["Our DFT code projects the states on free atoms' orbitals, made orthogonal by Löwdin's method, and our own script averages over energy, so counts and shares are approximate.", "A shell's centre is the mean energy of the middle 80% of its filled states, over all its element's atoms, and its marks are the means around their 10% and 90% points. Its count includes its share of the bonds, so a formally empty shell has one too.", "In our tests against measurement (in arXiv:1505.05245 and arXiv:2007.11150), r²SCAN put the d states of Zn and Cd 1.6 to 3.2 eV too high.", "Densities of states are of both spins, and are converged to about 5%, except beside narrow peaks and in dips. Those at the Fermi level are averaged over about 0.1 eV, so beside a steep edge they take in its tail.", "The rest of the states lies in shells that aren't named, such as most elements' outer s, or in no orbital, as between the atoms. Most metals' empty p shells aren't projected on, so their neighbours' counts and shares take in part of that weight.", "The d shell of La is wide enough to take in part of the neighbours' states, so its weight in the filled states and at the Fermi level can be too high.", "The f shell of La is empty in the free atom, so its count is mixed in from other states, and its weight in the filled states and at the Fermi level depends much on the projection."], "structure": {"cell": {"a": 4.549, "c": 9.793}, "sites": [["La", "2g", 0, 0.5, 0.2624], ["Zn", "1a", 0, 0, 0], ["Zn", "2g", 0, 0.5, 0.6207], ["Al", "1b", 0.5, 0.5, 0], ["Ge", "1c", 0.5, 0.5, 0.5], ["Ge", "1d", 0, 0, 0.5], ["Ge", "2g", 0, 0.5, 0.8721]], "relaxed_in": "r²SCAN", "starting_structure": "a calculated one from the Alexandria database"}, "values": {"filled_shells": {"La 5d": {"electrons_per_atom": 2.2, "centre_eV": -3.4, "lower_mark_eV": -8.9, "upper_mark_eV": -0.8}, "La 4f": {"electrons_per_atom": 0.2, "centre_eV": -1.67, "lower_mark_eV": -5.3, "upper_mark_eV": -0.2}, "Zn 3d": {"electrons_per_atom": 9.9, "centre_eV": -8.2, "lower_mark_eV": -8.5, "upper_mark_eV": -7.8}, "Al 3p": {"electrons_per_atom": 2.0, "centre_eV": -4.95, "lower_mark_eV": -10.3, "upper_mark_eV": -1.2}, "Ge 4s": {"electrons_per_atom": 1.5, "centre_eV": -9.1, "lower_mark_eV": -11.1, "upper_mark_eV": -3.7}, "Ge 4p": {"electrons_per_atom": 3.3, "centre_eV": -3.49, "lower_mark_eV": -7.1, "upper_mark_eV": -1.2}}, "states_at_the_fermi_level_per_eV_per_atom": 0.3, "mean_states_per_eV_per_atom_in_ranges_from_the_fermi_level": {"−1.5 to 0 eV": 0.26, "−0.3 to 0 eV": 0.25, "0 to 0.3 eV": 0.41, "0 to 1.5 eV": 0.92}, "shares_at_the_fermi_level_percent": {"La 5d": 29, "Ge 4p": 28, "La 4f": 11, "Al 3p": 8, "Ge 4s": 6, "Zn 3d": 1, "the rest": 18}, "states_at_the_fermi_level_per_eV_per_atom_of_its_element": {"La 5d": 0.44, "La 4f": 0.16, "Zn 3d": 0.009, "Al 3p": 0.23, "Ge 4s": 0.042, "Ge 4p": 0.21}}, "ground_state": {"method": "r²SCAN", "program": "our DFT code", "energy_above_hull_meV_per_atom": 80, "magnetic_order": "none"}, "notes_on_the_results": {"notes": ["Energies are from the Fermi level, and states are counted down to −12 eV, or −17 for La 5d, Zn 3d, Al 3p, Ge 4s and Ge 4p. A shell may have gaps between its marks, so its centre is a mean and needn't be a level. Weight in a distant band can pull a mark far out, and the centre too.", "Within 1.5 eV of the Fermi level the density of states, per eV and atom and averaged over about 0.1 eV, is highest (3.20) at the upper end of that range. Within 1.5 eV of the Fermi level it is lowest (0.16) at −0.70 eV."]}, "run_times": {"this_property": ["Our DFT code, r²SCAN single point with density of states (10 atoms, 256 k-points, 1,575-point k-mesh for the density of states): 70 s on 16 vCPUs (Intel Xeon)."]}}